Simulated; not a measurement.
{"what": "The least recoil energy that knocks Ti off a surface, as in sputtering and in the ion step of plasma atomic layer etching", "surface": "bare TiN(100), then modified (N replaced by 2 O: 4 in the cell, or 5.6 per nm²)", "kick": "It's given to the Ti atom, along the outward normal.", "series": "Other records change the material, its ending, the modifier, its coverage, the kicked atoms or the angle.", "method": "Born–Oppenheimer molecular dynamics in plane-wave PAW DFT, with r²SCAN in VASP, a cutoff of 400 eV and no dipole correction. It has a shifted 2×2 mesh, Gaussian smearing of 0.2 eV, whose free energy it follows, and the PAW files N, O and Ti_pv.", "search": "The kicked atoms are given one common velocity, and the rest start still, at 0 K. Velocity Verlet moves them on VASP's forces, with no thermostat and a time step that keeps each move under about 0.1 Å. As bonds stretch, the electrons are solved again from spin-polarised starts, and a lower state is taken. A trial near the threshold then goes back to about where that state became the lower. The energy that it still gains is added to the outward motion of the kicked atoms and their ligands. A trial ends once the leading atom has turned back, or has come clear, with whatever it carries, by 2.5 Å more than the covalent radii's sum and at least 4 Å, or by 0.8 Å less once it's over the whole slab and pulled by under 0.2 eV/Å. One that does neither in 1.6 ps or 700 steps, or that nears the slab's next image, counts as not leaving. One that is clear counts as leaving if it has energy to spare. That is its kinetic energy along the normal, less the binding that remains and the numerical drift of the total energy, of which a hot molecule, or one with atoms that weren't kicked, is charged only its rise's share. The binding comes from the slab and the fragment calculated apart, each neutral and as it stands. Kicks are tried until one that takes it off and one that doesn't lie within 6%. That assumes that a stronger kick never does less, which can fail where the atom runs into others or can take them with it. Where that seemed likely, a weaker kick was tried too.", "limits": "This is one site and one direction, and counts only the first flight. What leaves is taken to be neutral, and the electrons stay in their lowest state that was found. Their total spin is free to change, which a real flight may be too quick for, and would then cost more. There are no vibrations, which would spread the threshold, and no spin–orbit coupling, which would lower it for a heavy open-shell atom. It isn't the ion energy at which sputtering begins, since an ion passes on only part of its energy, and that has to be turned outwards.", "check_against_measurements": "Three thresholds in r²SCAN were checked against electron-beam damage. A threshold's largest part is the energy to free an atom, which was checked by 24 elements' cohesive energies, without zero-point or spin–orbit terms. In r²SCAN those are a mean of 0.36 eV (6%) off, and the differences between elements 0.51 eV (25%), of which 94% have the right sign. The three thresholds meet the marks that were set beforehand, and those differences miss theirs, of 20%. Neither check has a surface of this sort, so it's unchecked.", "slab": "Ti₃₂N₂₈O₈, over 71 Å². The slab was cut from the bulk crystal, with 4 atomic layers. The lowest 2 are held at the bulk's places. The modified layer is the lowest, in r²SCAN+rVV10 in our DFT code, of those that learned potentials proposed after 12,544 trial structures. A plasma leaves a layer that is less ordered, and often thicker. Its lattice is r²SCAN+rVV10's, from our DFT code. Its free atoms were relaxed in r²SCAN in VASP, to a largest force of 0.03 eV/Å.", "threshold_in_r²SCAN": {"eV": 14.4, "between_eV": [13.91, 14.67], "found": "where the spare energy vanishes, by interpolation", "the_Ti_leaves_just_above_it_as": "Ti", "ratio_to_the_frozen_removal_energy": 0.94}, "the_kicked_atoms": {"about": "In r²SCAN, before the kick. Bonds are judged by distance, up to 1.25 times the covalent radii's sum, but none is counted between a compound's cations, and only one for an H on a non-metal. Bader's charges scatter by about 0.1 e between like atoms.", "kicked_mass_Da": 47.9, "depth_of_the_Ti_under_the_highest_atom_Å": 0.0, "bonds_to_the_rest_Å": {"Ti–N": [1.98], "Ti–O": [1.88, 1.94, 1.94, 1.95]}, "Bader_charges_e": {"the_kicked_Ti": 2.13, "mean_of_the_atoms_that_hold_it": {"N": -1.65, "O": -1.04}}}, "frozen_removal_energy": {"about": "The energy to take the kicked atoms far away with every atom frozen, theirs and the slab's, as single points on the r²SCAN structure. The slab and the free atoms are each neutral, and each the lowest that a few starting spins led to. The other methods start from r²SCAN's electronic states, and only rVV10 has long-range dispersion. Nothing relaxes, so it's more than a desorption energy.", "eV": {"r²SCAN": 15.33, "r²SCAN+rVV10": 15.57, "PBEsol": 16.1, "RPBE": 14.07}, "the_methods": "agree that it costs energy", "spread_eV": 2.02, "spread_%_of_r²SCAN's": 13.2, "moments_in_r²SCAN_μB": {"free Ti": 4, "the slab that is left": 0.0}, "note": "That is r²SCAN's lowest state of the free atom, but the real one's has 2 unpaired electrons, by ASE's table."}, "trials_in_r²SCAN": [{"kick_eV": 13.91, "outcome": "Ti comes clear, but would fall back", "after_fs": 151, "steps_calculated": 67, "highest_rise_Å": 4.43, "kinetic_energy_along_the_normal_eV": 0.38, "binding_that_remains_eV": 0.81, "spare_eV": -0.49, "gained_by_changes_of_spin_state_eV": 0.08, "drift_of_the_total_energy_%_of_the_kick": 0.5}, {"kick_eV": 14.67, "outcome": "Ti leaves", "after_fs": 130, "steps_calculated": 61, "highest_rise_Å": 4.71, "kinetic_energy_along_the_normal_eV": 1.07, "binding_that_remains_eV": 0.65, "spare_eV": 0.35, "gained_by_changes_of_spin_state_eV": 0.08, "drift_of_the_total_energy_%_of_the_kick": 0.5}, {"kick_eV": 21.77, "outcome": "Ti leaves", "after_fs": 68, "steps_calculated": 52, "highest_rise_Å": 4.66, "drift_of_the_total_energy_%_of_the_kick": 1.4}], "the_slowest_flight_that_left": {"about": "In r²SCAN, after the kick of 14.67 eV. The rise, the kinetic energy and the pull are along the normal, for the centre of mass of the kicked atoms with any ligands that hung on them, less any that have broken away. Their moment is that within the PAW spheres, which hold only part of it.", "columns": ["fs", "rise_Å", "kinetic_energy_eV", "the_cell's_potential_energy_eV", "pull_back_eV_per_Å", "moment_μB"], "rows": [[7.14, 0.54, 13.21, 1.44, 3.46, 0.62], [14.86, 1.07, 10.33, 3.84, 6.84, 1.17], [22.29, 1.52, 7.41, 5.8, 6.48, 1.67], [33.24, 2.04, 4.67, 8.34, 3.46, 1.99], [46.69, 2.58, 3.24, 9.26, 2.35, 2.13], [59.98, 3.02, 2.27, 10.34, 1.8, 2.19], [79.63, 3.56, 1.64, 10.65, 0.88, 2.31], [99.28, 4.03, 1.3, 11.63, 0.48, 2.38], [121.73, 4.53, 1.12, 12.46, 0.36, 2.39]], "hardest_pull_eV_per_Å": 6.84, "at_a_rise_of_Å": 1.07, "as_Ti_comes_clear": {"angle_from_the_normal_deg": 5, "kinetic_energy_of_its_sideways_motion_eV": 0.01, "kinetic_energy_of_the_slab_eV": 1.23, "largest_move_of_an_atom_of_the_slab_Å": 1.08}}, "least_energy_of_a_particle_that_could_give_the_kick": {"about": "By the kinematics of one elastic head-on collision, from the r²SCAN threshold. They hold only for one direct hit from behind the atom, as by an electron that has crossed a thin foil, and aren't thresholds for a plasma's ions.", "an_ion_eV": {"He": 50.4, "Ne": 17.2, "Ar": 14.5, "Kr": 15.5, "Xe": 18.3}, "an_electron_keV": 251.0}, "tests_of_the_method": {"The frozen removal energy in r²SCAN on a shifted 4×4 mesh": {"eV": 15.43, "difference_eV": 0.1, "difference_%": 0.6}}, "structure": {"about": "In Å, with atoms counted from 0.", "cell": [[8.449, 0.0, 0.0], [0.0, 8.449, 0.0], [0.0, 0.0, 22.4]], "symbols": ["Ti", "Ti", "Ti", "Ti", "Ti", "Ti", "Ti", "Ti", "N", "N", "N", "N", "N", "N", "N", "N", "Ti", "Ti", "Ti", "Ti", "Ti", "Ti", "Ti", "Ti", "N", "N", "N", "N", "N", "N", "N", "N", "Ti", "Ti", "Ti", "Ti", "N", "N", "N", "Ti", "Ti", "Ti", "Ti", "N", "N", "N", "Ti", "Ti", "Ti", "Ti", "N", "N", "N", "Ti", "Ti", "Ti", "Ti", "N", "N", "N", "O", "O", "O", "O", "O", "O", "O", "O"], "positions": [[2.112, 4.224, 2.0], [4.224, 6.336, 2.0], [2.112, 0.0, 2.0], [4.224, 2.112, 2.0], [6.336, 4.224, 2.0], [0.0, 6.336, 2.0], [6.336, 0.0, 2.0], [0.0, 2.112, 2.0], [4.224, 4.224, 2.0], [6.336, 6.336, 2.0], [4.224, 0.0, 2.0], [6.336, 2.112, 2.0], [0.0, 4.224, 2.0], [2.112, 6.336, 2.0], [0.0, 0.0, 2.0], [2.112, 2.112, 2.0], [4.224, 4.224, 4.112], [6.336, 6.336, 4.112], [4.224, 0.0, 4.112], [6.336, 2.112, 4.112], [0.0, 4.224, 4.112], [2.112, 6.336, 4.112], [0.0, 0.0, 4.112], [2.112, 2.112, 4.112], [6.336, 4.224, 4.112], [0.0, 6.336, 4.112], [6.336, 0.0, 4.112], [0.0, 2.112, 4.112], [2.112, 4.224, 4.112], [4.224, 6.336, 4.112], [2.112, 0.0, 4.112], [4.224, 2.112, 4.112], [6.336, 4.343, 6.226], [-0.026, 6.355, 6.248], [6.336, -0.099, 6.19], [0.047, 2.094, 6.242], [2.112, 6.331, 6.265], [-0.005, -0.002, 6.292], [2.112, 2.105, 6.294], [0.016, 4.192, 8.248], [2.112, 6.22, 8.652], [-0.093, 0.071, 8.585], [2.112, 2.185, 8.586], [2.112, -0.021, 8.443], [2.112, 4.236, 8.394], [4.276, 2.134, 8.377], [10.561, -0.024, 6.245], [4.177, 2.094, 6.242], [10.561, -4.208, 6.262], [4.251, -2.094, 6.248], [6.337, 2.124, 6.261], [4.238, -4.226, 6.249], [6.337, -2.108, 6.225], [2.112, 0.012, 10.418], [6.337, 2.146, 8.207], [4.208, -4.257, 8.248], [4.317, 0.071, 8.585], [8.397, 2.134, 8.377], [4.23, -0.002, 6.292], [-0.014, 4.223, 6.249], [0.178, -0.03, 10.335], [2.112, 1.893, 10.381], [2.112, 6.515, 10.394], [-2.112, 0.1, 8.318], [4.047, -0.03, 10.335], [0.134, 6.307, 8.27], [4.09, -2.141, 8.27], [6.337, -4.303, 8.33]], "held_atoms": [0, 1, 2, 3, 4, 5, 6, 7, 8, 9, 10, 11, 12, 13, 14, 15, 16, 17, 18, 19, 20, 21, 22, 23, 24, 25, 26, 27, 28, 29, 30, 31], "kicked_atoms": [53], "direction_of_the_kick": [0, 0, 1], "moves_of_over_0.2_Å_by_the_end_of_the_trial_at_14.67_eV": {"Ti 33": [0.11, 0.02, 0.21], "Ti 35": [0.04, -0.03, 0.2], "Ti 40": [0.0, 0.0, 0.69], "Ti 41": [-0.15, -0.11, 0.56], "Ti 42": [0.0, 0.0, 0.87], "N 43": [0.0, -0.06, 0.56], "N 45": [0.01, -0.03, 0.29], "Ti 46": [0.0, 0.02, 0.31], "Ti 47": [-0.03, -0.03, 0.2], "Ti 49": [-0.11, 0.02, 0.21], "Ti 53": [0.0, 0.18, 4.71], "Ti 56": [0.15, -0.11, 0.55], "N 57": [-0.01, -0.03, 0.29], "O 60": [-0.88, -0.06, 0.32], "O 61": [0.0, 0.84, 0.67], "O 62": [0.0, -0.76, 0.51], "O 64": [0.89, -0.06, 0.32], "O 65": [0.02, -0.09, 0.26], "O 66": [-0.02, -0.08, 0.26]}}, "run_times": ["r²SCAN relaxation in VASP (68 atoms): 2,049 s on 32 vCPUs (AMD EPYC).", "single point in VASP (r²SCAN), 7 runs (67 to 68 atoms): 180 to 1,097 s each on 32 vCPUs (AMD EPYC, Intel Xeon).", "single points of a free atom or molecule in VASP, in several spin states (r²SCAN) (1 atoms): 1,972 s on 16 vCPUs (AMD EPYC).", "a leg of a r²SCAN trajectory in VASP, 12 runs (68 atoms): 1,654 to 8,823 s each on 32 vCPUs (AMD EPYC, Intel Xeon).", "single points in VASP (r²SCAN, r²SCAN+rVV10, PBEsol, RPBE), 2 runs (67 to 68 atoms): 409 to 431 s each on 32 vCPUs (AMD EPYC).", "single points of a free atom or molecule in VASP, in several spin states (r²SCAN, r²SCAN+rVV10, PBEsol, RPBE) (1 atoms): 1,097 s on 16 vCPUs (AMD EPYC).", "r²SCAN single point in VASP, with Bader's charges by critic2 (68 atoms): 173 s on 32 vCPUs (Intel Xeon)."]}